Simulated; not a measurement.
{"material": "amorphous Hf₆₃Ta₁₆La₁₄Sc₇ oxide", "family": "amorphous high-κ oxides", "design": {"base": "Hf", "second": "La", "second_percent": 14, "third": "Ta", "third_percent": 16, "fourth": "Sc", "fourth_percent": 7, "nitrogen": 0}, "nominal_atomic_percent": {"Hf": 21.18, "La": 4.71, "O": 66.39, "Sc": 2.35, "Ta": 5.38}, "method": "One cell of this glass, which learned potentials quenched from the melt and DFT then relaxed. One cell's values scatter about the glass's. Springs kept the hot anions from pairing. So fast a quench leaves more disorder than a real glass has, and the composition may really crystallise or unmix. VASP then calculated the cells in r²SCAN+rVV10 at one k-point, without spin. A cell counts as relaxed if no force is over 0.15 eV/Å. A learned potential proposes how the ions follow a strain or a field, and directions in which it slides are pinned. That can leave one cell's modulus a fifth too high. The moduli are Voigt's averages, an upper bound. Neighbours are counted within 1.32 times the cation's usual distance to its three nearest anions, and their means are over the cations. The mean bond length averages each kind of bond's median. The formation energy is from the elements' crystals and molecules, whose runs had their own cutoff and k-meshes, with no correction. The electrons' responses are plain r²SCAN's. The spectrum is of independent electrons on a finer mesh, with the empty bands raised by HSE06's shift. Tauc's line is fitted where α is 30,000 to 200,000 per cm, and no gap is given where it ends well below the cells' lowest transitions. The index is at 633 nm, from ε∞ in a finite field, with that spectrum's dispersion.", "check_against_measurements": {"summary": "Against measurements on dense films and bulk glasses of oxides and oxynitrides, this method's mean error, and its root-mean-square error in a change, were: density 1% low and 5% (45 cases); Young's modulus 18% low and 21% (29 cases); index 1% high and 3% (34 cases); dielectric constant κ 3% low and 37% (76 cases); Tauc gap 13% low and 23% (31 cases, and 1 with no value). Over amorphous materials of all sorts, they were 1% high and 2% for 50 bond lengths, and 1% high and 13% for 53 coordination numbers. No formation energy or thermal conductivity was compared.", "properties": {"density": {"bar": "met", "least_change_taken_as_resolved": "12%"}, "Young's modulus": {"bar": "missed, with an error in a change of 21% (23% among films), against a bar of 11% and 64% for predicting no change", "least_change_taken_as_resolved": "26%"}, "refractive index": {"bar": "missed, with an error in a change of 4.1% among films, against a bar of 3.5% and 19% for predicting no change", "least_change_taken_as_resolved": "7%"}, "dielectric constant κ": {"bar": "missed, with an error in a change of 37% (45% among films), against a bar of 15% and 90% for predicting no change", "least_change_taken_as_resolved": "57%"}, "Tauc gap": {"bar": "missed, with an error in a change of 23%, against a bar of 9% and 39% for predicting no change", "least_change_taken_as_resolved": "26%"}, "mean bond length": {"bar": "missed, with an error in a change of 2.7% among films, against a bar of 2% and 22% for predicting no change", "least_change_taken_as_resolved": "4%"}, "mean coordination number": {"bar": "missed, with an error in a change of 13% (15% among films), against a bar of 10% and 69% for predicting no change", "least_change_taken_as_resolved": "17%"}}}, "atoms_in_the_cell": {"Hf": 21, "La": 5, "O": 65, "Sc": 2, "Ta": 5}, "density_g_per_cm3": 8.572, "youngs_modulus_gpa": 112.26, "mean_coordination": 6.545, "mean_bond_length_angstrom": 2.174, "formation_energy_ev_per_atom": -3.648, "static_dielectric_constant": 21.922, "refractive_index": 2.102, "tauc_gap_ev": 4.995, "bulk_modulus_gpa": 119.29, "shear_modulus_gpa": 41.79, "electronic_dielectric_constant": 4.281, "hse06_gap_between_levels_at_gamma_ev": 4.618, "failures": [], "structure_from_the_learned_potential": {"cubic_cell_side_angstrom": 10.821, "positions_angstrom": {"Hf": [[7.71, 4.488, 9.792], [6.311, 7.067, 0.614], [9.694, 9.261, 8.093], [9.043, 7.992, 2.416], [9.057, 1.736, 7.25], [0.699, 7.15, 4.615], [6.074, 2.566, 1.278], [7.226, 6.724, 7.73], [8.34, 4.731, 2.236], [9.211, 10.345, 4.654], [5.926, 6.143, 3.962], [2.134, 0.043, 3.644], [0.922, 8.35, 10.225], [7.971, 10.482, 10.7], [0.034, 3.671, 9.695], [0.299, 6.271, 7.526], [0.715, 5.935, 1.404], [3.587, 7.697, 2.314], [1.413, 2.74, 6.584], [4.306, 3.228, 4.341], [6.611, 9.999, 7.47]], "La": [[10.364, 2.13, 2.502], [5.727, 10.253, 3.33], [3.89, 7.333, 6.401], [4.44, 10.35, 10.407], [4.85, 3.206, 8.426]], "O": [[10.644, 7.819, 1.03], [7.905, 8.757, 0.896], [10.272, 10.606, 6.539], [4.132, 1.718, 0.301], [10.43, 5.79, 5.552], [10.194, 8.543, 3.991], [2.092, 7.366, 8.735], [2.966, 1.905, 7.65], [7.515, 6.644, 9.798], [9.082, 5.672, 7.663], [6.481, 2.872, 10.073], [3.844, 0.809, 4.418], [3.203, 9.689, 2.497], [6.508, 4.863, 8.214], [9.973, 9.722, 10.148], [9.724, 1.043, 0.355], [5.046, 2.371, 6.04], [10.407, 2.428, 5.961], [8.418, 0.132, 8.578], [6.502, 9.692, 9.581], [10.331, 7.537, 8.982], [0.127, 0.191, 3.675], [3.161, 9.777, 7.241], [1.176, 2.273, 10.706], [4.95, 6.258, 2.08], [7.827, 9.219, 3.657], [9.969, 6.08, 2.743], [7.481, 6.686, 2.495], [0.131, 8.23, 6.627], [9.128, 3.771, 3.878], [1.74, 10.256, 10.819], [1.839, 0.676, 5.794], [7.999, 2.796, 1.725], [4.22, 3.476, 2.24], [8.133, 8.551, 7.152], [1.382, 4.079, 1.823], [7.847, 0.402, 6.055], [9.619, 4.563, 0.405], [5.205, 0.616, 8.07], [1.006, 5.468, 10.174], [6.481, 0.538, 0.95], [1.859, 6.701, 3.026], [7.868, 3.066, 6.295], [6.792, 4.898, 0.78], [4.704, 7.855, 4.112], [5.374, 10.173, 5.838], [3.699, 5.348, 8.046], [6.674, 4.298, 3.568], [4.513, 5.135, 4.928], [9.048, 3.188, 8.903], [5.851, 1.84, 3.308], [1.942, 8.981, 4.927], [3.299, 4.173, 10.467], [0.84, 4.264, 7.884], [5.714, 8.072, 7.618], [8.57, 1.0, 3.536], [0.17, 1.671, 8.488], [0.895, 9.904, 8.537], [2.358, 7.239, 0.571], [2.434, 3.249, 5.0], [5.131, 8.695, 1.202], [1.875, 6.461, 6.133], [2.047, 1.555, 2.31], [4.728, 6.735, 10.181], [7.167, 6.211, 5.652]], "Sc": [[8.719, 4.817, 5.75], [7.499, 2.446, 4.346]], "Ta": [[0.376, 0.536, 10.045], [1.375, 9.814, 6.594], [3.118, 5.96, 9.694], [4.036, 0.688, 6.417], [2.796, 2.905, 1.124]]}}, "structure_relaxed_by_dft": {"cubic_cell_side_angstrom": 10.786, "positions_angstrom": {"Hf": [[7.697, 4.471, 9.743], [6.306, 7.054, 0.601], [9.655, 9.232, 8.071], [9.024, 7.96, 2.415], [9.027, 1.721, 7.233], [0.688, 7.108, 4.597], [6.047, 2.577, 1.287], [7.209, 6.701, 7.696], [8.312, 4.713, 2.223], [9.164, 10.291, 4.651], [5.933, 6.142, 3.944], [2.12, 0.028, 3.619], [0.922, 8.324, 10.192], [7.946, 10.466, 10.672], [0.036, 3.657, 9.669], [0.3, 6.248, 7.517], [0.718, 5.919, 1.401], [3.581, 7.668, 2.302], [1.397, 2.734, 6.555], [4.313, 3.265, 4.328], [6.587, 9.965, 7.443]], "La": [[10.308, 2.111, 2.506], [5.72, 10.214, 3.309], [3.869, 7.316, 6.357], [4.432, 10.313, 10.395], [4.832, 3.187, 8.416]], "O": [[10.618, 7.805, 1.043], [7.894, 8.748, 0.91], [10.226, 10.579, 6.519], [4.119, 1.729, 0.295], [10.389, 5.766, 5.557], [10.172, 8.516, 3.983], [2.076, 7.35, 8.695], [2.951, 1.91, 7.624], [7.511, 6.626, 9.763], [9.056, 5.626, 7.682], [6.48, 2.855, 10.044], [3.819, 0.788, 4.397], [3.192, 9.656, 2.455], [6.481, 4.849, 8.183], [9.949, 9.707, 10.124], [9.707, 1.07, 0.349], [5.04, 2.368, 6.012], [10.348, 2.442, 5.919], [8.377, 0.132, 8.553], [6.498, 9.634, 9.56], [10.288, 7.521, 8.962], [0.112, 0.177, 3.681], [3.143, 9.758, 7.227], [1.211, 2.269, 10.637], [4.95, 6.241, 2.066], [7.789, 9.141, 3.678], [9.951, 6.058, 2.749], [7.469, 6.654, 2.479], [0.122, 8.202, 6.607], [9.062, 3.758, 3.878], [1.774, 10.21, 10.763], [1.828, 0.684, 5.774], [7.974, 2.775, 1.722], [4.181, 3.492, 2.245], [8.112, 8.519, 7.108], [1.33, 4.048, 1.809], [7.808, 0.396, 6.032], [9.588, 4.553, 0.407], [5.196, 0.616, 8.053], [0.993, 5.471, 10.13], [6.448, 0.541, 0.953], [1.869, 6.665, 3.015], [7.817, 3.036, 6.302], [6.774, 4.883, 0.77], [4.711, 7.842, 4.087], [5.356, 10.142, 5.814], [3.686, 5.326, 8.007], [6.601, 4.266, 3.529], [4.502, 5.166, 4.926], [9.029, 3.161, 8.867], [5.801, 1.845, 3.301], [1.947, 8.938, 4.899], [3.286, 4.18, 10.448], [0.843, 4.244, 7.864], [5.695, 8.042, 7.584], [8.492, 0.961, 3.518], [0.18, 1.66, 8.439], [0.881, 9.872, 8.508], [2.366, 7.209, 0.561], [2.438, 3.248, 4.983], [5.137, 8.673, 1.211], [1.859, 6.436, 6.117], [2.022, 1.534, 2.294], [4.726, 6.751, 10.133], [7.178, 6.171, 5.628]], "Sc": [[8.711, 4.763, 5.759], [7.449, 2.416, 4.353]], "Ta": [[0.4, 0.533, 10.0], [1.359, 9.78, 6.562], [3.115, 5.953, 9.656], [4.022, 0.693, 6.383], [2.774, 2.898, 1.122]]}}, "run_times": ["melt and quench on the learned potential PET-MAD-S 1.6 (with VASP's single points, to correct its pressure), 6 runs (98 to 104 atoms): 4,525 to 10,614 s each on 4 vCPUs (AMD EPYC, Intel Xeon).", "r²SCAN+rVV10 relaxation in VASP, 6 runs (98 to 104 atoms): 654 to 6,585 s each on 16 vCPUs (AMD EPYC, Intel Xeon).", "r²SCAN response to a field in VASP, 4 runs (98 to 99 atoms): 2,054 to 3,970 s each on 16 vCPUs (AMD EPYC, Intel Xeon).", "r²SCAN+rVV10 force constants in VASP, 4 runs (98 to 99 atoms): 854 to 1,722 s each on 16 vCPUs (AMD EPYC).", "r²SCAN+rVV10 elastic constants in VASP, 6 runs (98 to 104 atoms): 1,663 to 2,507 s each on 16 vCPUs (AMD EPYC, Intel Xeon).", "HSE06 levels in VASP, 4 runs (98 to 99 atoms): 253 to 327 s each on 16 vCPUs (AMD EPYC).", "r²SCAN optical spectrum in VASP, 4 runs (98 to 99 atoms): 1,098 to 1,216 s each on 16 vCPUs (AMD EPYC, Intel Xeon).", "r²SCAN response to a field in VASP (again, by damped steps, as the Born charges had missed their sum rule) (98 atoms): 3,024 s on 16 vCPUs (AMD EPYC)."]}